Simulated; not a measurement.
{"material": "amorphous Ta₂O₅", "defect": "interstitial Cl", "method": "These results are calculated by density functional theory, in the hybrid HSE06 unless a key names another functional. The film is modelled by 6 periodic cells, with no surface, which were chosen from 8 for a low energy and a wide gap. First the learned potential PET-MAD-S 1.6 quenched them from the melt at about 70 K/ps, with springs to keep hot anions from pairing. r²SCAN then aged each by keeping whichever of over 100 local disturbances lowered it, and r²SCAN+rVV10 relaxed it to zero stress. Plain r²SCAN then relaxed its atoms once more. Each site is a random hollow of a cell. The film only relaxes about the defect, and isn't melted or annealed with it, so an impurity that was there during growth may be bonded otherwise. The search can move the defect by a bond or more, and to another place at each charge. Our plane-wave PAW DFT code relaxed each charge at fixed volume and spin, first in r²SCAN (500 eV) from distorted starts and from the neighbouring charges' structures, and then in HSE06 (450 eV) from the best of those, at Γ. Spin–orbit coupling and zero-point motion are left out. Charged cells have Kumagai and Oba's correction, and vertical levels that of Gake et al., both in our own code, with the film's dielectric constants from perturbation theory in r²SCAN, at Γ in one to three of its cells.", "known_error": "In our tests, mostly on vacancies, H and main-group guests in oxides and nitrides, a site's thermodynamic level in HSE06 moved by 0.05 eV in VASP at the same structures (root mean square), by 0.2 in a cell four times as large, and by 0.2 with 60% more starts, which moved a mean of six sites by 0.1. Most hardly moved, and a few by 1 eV or more. Those starts moved HSE06's vertical levels by 0.4 eV, and formation energies in both HSE06 and r²SCAN by 0.2, apart from two sites in Si₃N₄. Where we compared them, HSE06's gaps of such cells lay from about 1.5 eV under measured ones (SiO₂ and AlN) to about 1 over (Nb₂O₅), so whether a level near an edge is in a real film's gap isn't settled.", "check_against_measurements": "In HSE06, eleven vertical levels in amorphous oxides were 0.9 eV from measured absorption, photoemission and detrapping energies (root mean square), which misses our bar of 0.6, though an absorption also has the attraction that these leave out. The error in a change was 1.2 eV, against 2.1 for predicting none. HSE06's thermodynamic levels in two silicate glasses failed against redox potentials in melts: under 80% of pairs were in order, and changes were worse than predicting none. A melt compensates each charge and these cells don't, and the errors follow the defect's charge, by about 1 eV for each unit.", "definitions": "A level is the Fermi level at which two relaxed charges are equal in energy, whatever barrier lies between them. A vertical level keeps the atoms of its first charge, and has no attraction between electron and hole. Each method's edges are its own highest filled and lowest empty levels of the same cell with nothing added. They can be tail states, and they and the film's own traps can lie on the miscoordinated atoms that a fast quench leaves. U is the level at which a charge gains an electron less that at which it loses one. It is given only at sites where every carrier is on or beside the defect, so its mean needn't be the difference of the mean levels. A carrier counts as spread if under about half of it lies in a sphere of 15 atoms' volume. So small a cell can't hold a shallow, hydrogen-like state. A state with no unpaired electron is spin-restricted. Each method has its own state of each charge, which is the lowest that it found, except that one with a spread carrier has to be 0.7 eV lower to count, and one with a carrier trapped elsewhere 0.5 eV. Charges that weren't tried can be lower, as the film itself can trap further carriers. A bond is any contact within 0.45 Å of the covalent radii's sum that no third atom bridges at over 80°. Formation energies have the Fermi level at the method's own valence edge, and exchange atoms with Cl₂ molecules. They leave out what the glass itself gained, where undoing the defect shows a gain. An atom's spin or share is that in its Voronoi cell.", "charges_tried": ["+1", "0", "−1"], "site": "3 of 6", "place_angstrom": [-0.14, 7.31, 4.25], "the_host_cells_atoms_by_number_of_bonds_in_r2scan": {"O": {"2": 53, "3": 22}, "Ta": {"5": 11, "6": 16, "7": 3}}, "structure_before_relaxing_made_from_the_r2scan_host": {"lattice_angstrom": [[11.624, -0.407, 0.183], [-0.397, 11.579, -0.076], [0.184, -0.077, 10.814]], "positions_angstrom": {"O1": [2.91, 5.74, 5.23], "O2": [9.47, 3.87, 9.41], "O3": [9.46, 6.57, 5.04], "O4": [4.05, 11.35, 11.11], "O5": [1.87, 8.79, 4.01], "O6": [4.8, 4.68, 3.79], "O7": [8.58, 9.22, 6.25], "O8": [9.9, 10.97, 2.96], "O9": [0.18, 5.49, 5.6], "O10": [2.19, 9.93, 1.69], "O11": [-0.23, 8.32, 6.18], "O12": [9.39, 3.57, 1.46], "O13": [-0.16, 4.14, 3.32], "O14": [2.23, 11.22, 5.72], "O15": [3.24, 1.93, 1.43], "O16": [4.48, 6.99, 6.96], "O17": [4.44, 8.81, 9.88], "O18": [5.48, 8.97, 5.09], "O19": [1.56, 3.87, 1.14], "O20": [4.92, 6.21, 9.63], "O21": [5.24, 0.93, 8.6], "O22": [9.74, 9.31, 0.92], "O23": [8.48, 1.84, 3.33], "O24": [10.16, 2.31, 7.24], "O25": [7.59, 8.34, 3.46], "O26": [4.18, 1.59, 3.75], "O27": [10.09, -0.37, 7.92], "O28": [4.41, 3.44, 9.27], "O29": [1.49, 6.33, 2.96], "O30": [11.2, 1.51, 1.53], "O31": [-0.09, 6.08, 8.19], "O32": [5.13, 4.33, 6.66], "O33": [-0.27, 8.4, 2.58], "O34": [5.94, 2.55, 2.35], "O35": [7.23, 10.84, 2.43], "O36": [6.73, 3.68, 8.77], "O37": [1.76, 13.21, -1.05], "O38": [2.32, 7.27, 9.05], "O39": [6.88, 7.98, 7.79], "O40": [6.9, 8.16, 10.64], "O41": [7.65, 4.67, 3.51], "O42": [7.25, 4.02, 0.59], "O43": [9.58, 0.05, 10.85], "O44": [4.47, 10.83, 3.06], "O45": [11.07, 4.9, 0.4], "O46": [9.02, 6.4, 2.07], "O47": [0.69, 7.58, 11.17], "O48": [9.08, 4.74, 6.98], "O49": [2.39, 8.75, 6.8], "O50": [6.99, 10.84, 4.9], "O51": [8.37, 1.56, 9.04], "O52": [4.29, 4.05, 0.85], "O53": [3.9, 2.04, 6.41], "O54": [9.53, 7.35, 7.84], "O55": [-0.35, 10.74, 5.89], "O56": [5.95, 5.96, 11.87], "O57": [0.88, 0.93, 7.91], "O58": [3.18, -1.08, 8.9], "O59": [7.08, 11.04, 7.51], "O60": [3.07, 7.34, 1.13], "O61": [5.25, 8.53, 2.11], "O62": [0.72, -0.31, 0.19], "O63": [7.61, 5.75, 9.79], "O64": [0.04, 9.92, 8.49], "O65": [0.96, 2.04, 5.49], "O66": [4.92, 9.73, 7.63], "O67": [6.52, 6.42, 5.03], "O68": [2.02, 0.41, 3.39], "O69": [6.92, -0.78, 10.13], "O70": [1.96, 4.55, 9.61], "O71": [7.03, 2.34, 6.74], "O72": [9.84, 0.5, 5.37], "O73": [8.9, 9.35, 9.11], "O74": [9.72, 6.78, 10.38], "O75": [2.49, 3.43, 3.85], "Ta76": [10.29, 7.63, 1.27], "Ta77": [10.3, 11.22, 1.13], "Ta78": [0.98, 6.12, 9.67], "Ta79": [8.75, 0.09, 3.91], "Ta80": [5.81, 4.73, 10.26], "Ta81": [4.82, 5.68, 5.52], "Ta82": [10.14, 9.24, 7.38], "Ta83": [10.43, 6.03, 6.7], "Ta84": [1.26, 9.54, 5.57], "Ta85": [11.37, 3.35, 1.74], "Ta86": [1.44, 5.05, 4.26], "Ta87": [9.15, 4.9, 10.83], "Ta88": [5.32, 2.56, 7.62], "Ta89": [5.12, -0.74, 9.55], "Ta90": [1.64, 8.18, 2.1], "Ta91": [2.95, 3.08, 10.59], "Ta92": [7.98, 7.63, 9.27], "Ta93": [4.91, 7.6, 0.51], "Ta94": [6.03, 9.7, 3.36], "Ta95": [8.53, -0.27, 9.2], "Ta96": [7.65, 3.27, 2.39], "Ta97": [1.54, -0.26, 9.19], "Ta98": [6.67, 9.5, 6.53], "Ta99": [4.18, 3.25, 2.73], "Ta100": [2.67, 1.37, 5.02], "Ta101": [3.47, 0.06, 2.2], "Ta102": [11.16, 0.83, 6.7], "Ta103": [8.04, 6.6, 3.88], "Ta104": [8.47, 3.08, 7.84], "Ta105": [3.69, 8.22, 8.07], "Cl106": [-0.14, 7.31, 4.25]}}, "gap_in_hse06_ev": 4.79, "gap_in_r2scan_ev": 3.71, "levels": [{"charges": "+1/0", "above_valence_edge_in_hse06_ev": 2.38, "below_conduction_edge_in_hse06_ev": 2.41, "above_valence_edge_in_r2scan_ev": 1.43}, {"charges": "0/−1", "above_valence_edge_in_hse06_ev": 1.45, "below_conduction_edge_in_hse06_ev": 3.35, "above_valence_edge_in_r2scan_ev": 0.78}, {"charges": "+1/−1", "above_valence_edge_in_hse06_ev": 1.91, "below_conduction_edge_in_hse06_ev": 2.88, "above_valence_edge_in_r2scan_ev": 1.1}], "vertical_levels": [{"from_charge": "0", "to_charge": "+1", "above_valence_edge_in_hse06_ev": -0.2, "below_conduction_edge_in_hse06_ev": 4.99, "notes_on_hse06": ["Here it lies within the valence band."]}, {"from_charge": "0", "to_charge": "−1", "above_valence_edge_in_hse06_ev": 3.32, "below_conduction_edge_in_hse06_ev": 1.47}, {"from_charge": "−1", "to_charge": "0", "above_valence_edge_in_hse06_ev": 0.15, "below_conduction_edge_in_hse06_ev": 4.64}], "u_by_charge_in_hse06_ev": {"0": -0.93}, "states_in_hse06": [{"charge": "+1", "unpaired_electrons": 0, "carriers": "on or beside the defect", "lowest_of_the_charges_tried_at_fermi_levels": "below 1.91 eV", "formation_energy_in_hse06_ev": -0.54, "formation_energy_in_r2scan_ev": -0.02, "correction_included_in_hse06_ev": 0.22, "bonds_of_the_added_Cl": "O at 1.64, Ta at 2.60 Å", "new_bonds_between_anions": ["O33–Cl106 at 1.64 Å"], "other_minima": [{"uncorrected_energy_over_this_in_hse06_ev": 0.06, "unpaired_electrons": 0}], "unpaired_electrons_tried_in_either_method": [0, 2], "starts": {"HSE06": 2, "r²SCAN": 25}, "largest_force_ev_per_angstrom": 0.042, "relaxed_positions_of_atoms_that_moved_over_0.15_angstrom": {"O5": [2.01, 8.63, 4.05], "O8": [9.82, 11.42, 2.86], "O11": [-0.19, 8.29, 6.34], "O22": [9.86, 9.37, 1.09], "O23": [8.37, 2.06, 3.55], "O30": [11.24, 1.65, 1.25], "O41": [7.58, 4.87, 3.4], "O46": [9.14, 6.6, 2.24], "O47": [0.74, 7.56, 11.36], "O60": [3.23, 7.3, 1.23], "Ta79": [8.66, 0.27, 3.95], "Ta90": [1.84, 8.12, 2.12], "Ta93": [5.07, 7.62, 0.51], "Cl106": [-0.63, 9.57, 3.81]}}, {"charge": "0", "unpaired_electrons": 1, "carriers": "on or beside the defect", "formation_energy_in_hse06_ev": 1.84, "formation_energy_in_r2scan_ev": 1.41, "bonds_of_the_added_Cl": "Ta at 2.54 Å", "atoms_with_most_spin": [{"atom": "Cl106", "spin": 0.52}, {"atom": "O55", "spin": 0.41, "from_the_added_atom_angstrom": 2.3, "bonds": "Ta at 2.08, Ta at 2.14, Ta at 2.22 Å"}], "other_minima": [{"uncorrected_energy_over_this_in_hse06_ev": 0.34, "unpaired_electrons": 1}], "unpaired_electrons_tried_in_either_method": [1], "starts": {"HSE06": 3, "r²SCAN": 26}, "largest_force_ev_per_angstrom": 0.027, "relaxed_positions_of_atoms_that_moved_over_0.15_angstrom": {"O1": [2.91, 5.27, 5.59], "O5": [2.26, 8.54, 4.33], "O6": [4.66, 4.72, 3.64], "O8": [9.84, 11.44, 2.87], "O10": [2.29, 9.84, 1.93], "O11": [-0.18, 8.29, 6.41], "O16": [4.58, 6.91, 6.76], "O20": [4.94, 6.31, 9.51], "O22": [10.11, 9.32, 1.18], "O23": [8.35, 2.02, 3.55], "O28": [4.36, 3.55, 9.12], "O29": [1.99, 6.15, 3.22], "O30": [11.28, 1.65, 1.25], "O31": [-0.18, 5.97, 8.09], "O32": [5.4, 4.23, 6.48], "O33": [0.21, 7.8, 2.27], "O38": [2.45, 6.95, 8.84], "O41": [7.61, 4.78, 3.36], "O43": [9.66, -0.08, 10.81], "O46": [9.16, 6.47, 2.09], "O47": [0.49, 7.69, 10.49], "O49": [2.51, 8.71, 7.03], "O55": [-0.27, 10.73, 6.1], "O57": [0.76, 1.02, 8.02], "O58": [3.18, -0.87, 8.83], "O62": [0.88, -0.22, 0.26], "O67": [6.49, 6.42, 4.84], "O70": [1.8, 4.38, 9.59], "O74": [9.54, 6.82, 10.42], "O75": [2.49, 3.23, 3.88], "Ta76": [10.49, 7.56, 1.09], "Ta78": [0.95, 6.09, 9.5], "Ta79": [8.69, 0.24, 3.96], "Ta81": [4.86, 5.54, 5.41], "Ta82": [10.13, 9.19, 7.52], "Ta84": [1.4, 9.43, 5.74], "Ta86": [1.52, 4.88, 4.4], "Ta90": [2.03, 8.06, 2.46], "Ta105": [3.91, 7.95, 8.11], "Cl106": [-0.42, 9.84, 4.01]}}, {"charge": "−1", "unpaired_electrons": 0, "lowest_of_the_charges_tried_at_fermi_levels": "above 1.91 eV", "formation_energy_in_hse06_ev": 3.29, "formation_energy_in_r2scan_ev": 2.18, "correction_included_in_hse06_ev": -0.08, "bonds_of_the_added_Cl": "Ta at 2.43, Ta at 2.77 Å", "unpaired_electrons_tried_in_either_method": [0], "starts": {"HSE06": 1, "r²SCAN": 16}, "largest_force_ev_per_angstrom": 0.033, "relaxed_positions_of_atoms_that_moved_over_0.15_angstrom": {"O1": [2.91, 5.17, 5.68], "O5": [2.36, 8.57, 4.36], "O6": [4.66, 4.68, 3.71], "O8": [9.83, 11.24, 2.92], "O9": [0.11, 5.59, 5.49], "O10": [2.26, 9.86, 1.89], "O11": [-0.22, 8.33, 6.36], "O16": [4.49, 6.97, 6.75], "O22": [10.19, 9.26, 1.14], "O23": [8.41, 1.99, 3.53], "O29": [2.06, 6.19, 3.34], "O30": [11.21, 1.61, 1.39], "O31": [-0.18, 5.93, 8.04], "O32": [5.43, 4.28, 6.56], "O33": [0.23, 7.41, 2.08], "O38": [2.45, 6.9, 8.83], "O43": [9.67, -0.12, 10.85], "O47": [0.45, 7.67, 10.36], "O49": [2.37, 8.77, 7.0], "O55": [-0.27, 10.77, 6.19], "O57": [0.73, 1.04, 8.13], "O58": [3.16, -0.92, 8.87], "O62": [0.91, -0.18, 0.33], "O64": [-0.06, 10.0, 8.7], "O67": [6.45, 6.43, 4.82], "O70": [1.8, 4.34, 9.57], "O74": [9.53, 6.79, 10.39], "O75": [2.47, 3.23, 3.87], "Ta76": [10.51, 7.48, 1.03], "Ta78": [0.93, 6.03, 9.46], "Ta79": [8.72, 0.21, 3.99], "Ta86": [1.53, 4.89, 4.44], "Ta90": [1.92, 8.1, 2.55], "Ta105": [3.76, 8.05, 8.03], "Cl106": [-0.12, 9.6, 3.67]}}]}